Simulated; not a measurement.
{"formula": "Bi2TeO6", "space_group": "P2_1/c", "property": "point defect", "of": {"defect": "interstitial O"}, "method": {"name": "r²SCAN supercell at one k-point, searched from several starting structures in PBEsol, relaxed in VASP, given its energies by single points in our DFT code, corrected for its size, and set against HSE06's band edges", "program": "VASP 6.6.1 for the supercells' structures, with our DFT code for their energies, our DFT code for the band edges and the permittivity, and pydefect 0.10.1 for the correction", "known_error": "This sort of defect wasn't checked systematically, but donors' levels deeper than 0.1 eV were 0.4 eV from measured ones on average, and anion vacancies' 0.6 eV; formation energies were 0.5 eV off for Schottky and Frenkel pairs, nearly all in halides, and a like calculation of neutral oxygen vacancies was 0.8 eV off. All those tests but the oxygen vacancies' had VASP's energies for the supercells, and not our DFT code's. The cells weren't relaxed again in our DFT code, which would usually change the energies only slightly."}, "notes": ["Charges from +2 to −2 were calculated, in a supercell of 72 atoms whose images lie 10.9 Å apart. There, at one mean-value k-point, away from Γ, VASP relaxed 18 defect structures with PBEsol, and then, with r²SCAN, the best at each charge that the defect held. A relaxation stops, often at its first step in the second functional, once it is predicted to gain under 4 meV more in the first or 8 meV in the second, and that gain is counted. One that runs out of steps may have up to 50 meV left. The size correction (after Kumagai and Oba) uses a static permittivity of 11.3 to 17.4 by axis.", "By these energies the crystal can't form from O₂ at 1000 K and 1 bar (−1.10 eV for O), so, of the growths that its competing phases allow, the one that needs the least of that gas is taken, whether or not it is the best. These energies put the crystal 3 meV per atom above its competing phases of other formulas, which is within the functional's error, so it is taken as level with them, which narrows the chemical potentials' range or fixes them. From its element at 0 K, whatever else that would form, it costs 0.13 eV less.", "The remaining notes are on the crystal's structure and ground state.", "With spin–orbit coupling a gap in r²SCAN is usually too narrow, so it needn't be nearer the real one than the gap without."], "caution": "Some of these results are doubtful; see the notes after them.", "values": {"host_band_gap_eV": 4.92, "stable_charges": [2, 1, 0, -2], "transition_levels": [{"charges": "+2/+1", "above_valence_band_eV": 0.8, "below_conduction_band_eV": 4.11}, {"charges": "+1/0", "above_valence_band_eV": 1.65, "below_conduction_band_eV": 3.27}, {"charges": "0/-2", "above_valence_band_eV": 2.48, "below_conduction_band_eV": 2.44}], "formation_energy_with_fermi_level_at_valence_band_top_eV": {"+2": -0.97, "+1": -0.17, "0": 1.49, "-2": 6.44}, "formation_energy_with_fermi_level_in_mid_gap_eV": 1.49, "growth_for_these_energies": {"chemical_potentials_from_elements_at_0_K_eV": {"O": -0.13}, "in_equilibrium_with": ["solid TeO₃ from the Materials Project", "solid Bi₆Te₂O₁₅", "solid BiTeO₄ from the Materials Project"]}, "unpaired_electrons": {"+2": 0, "+1": 1, "0": 0, "-2": 0}}, "structure": {"cell": {"a": 5.453, "b": 6.813, "c": 9.426, "beta": 123.48}, "sites": [["Bi", "4e", 0.2901, 0.1055, 0.7693], ["Te", "2a", 0, 0, 0], ["O", "4e", 0.1354, 0.0913, 0.2248], ["O", "4e", 0.2648, 0.7799, 0.0977], ["O", "4e", 0.3117, 0.1455, 0.0067]], "relaxed_in": "r²SCAN", "starting_structure": "a calculated one from the Open Quantum Materials Database"}, "ground_state": {"method": "r²SCAN", "program": "our DFT code", "energy_above_hull_meV_per_atom": 27, "magnetic_order": "none"}, "notes_on_the_results": {"notes": ["Aligned by the mean electrostatic potential, HSE06's valence-band top lies 0.60 eV below r²SCAN's, and its conduction-band bottom 0.28 eV above r²SCAN's, whose gap is 4.04 eV with the supercell's settings. These values leave out spin–orbit coupling, which narrows the ground state's gap by 0.40 eV. Unless it is said below, a deep level stays put while those edges move, so its depth changes by that edge's shift.", "The formation energies and levels are from single points in our DFT code with r²SCAN, at the same k-point, on the structures that VASP relaxed: the perfect cell's and the defect's at charges of +2, +1, 0, −1 and −2, and also as the trapped hole distorts it. The elements' energies are our DFT code's too, as the chemical potentials are. The structures, the spins, the orbitals that decide which states count and the relaxation that follows a capture are VASP's. So are r²SCAN's own gap and band edges above, and the energy by which the perfect crystal traps a carrier, which therefore compares only roughly with the energies here.", "The level (0/−2) takes more than one electron at once (negative U), and there the charge −1 lies 0.29 eV higher with its hole self-trapped (and its self-interaction taken out).", "At a charge of −2, it has 2 Bi at 2.06 Å. At a charge of 0, it has 1 O at 1.42 Å. At a charge of +1, with one unpaired electron and 79% of the atoms' spin on two O, it has 1 O at 1.35 Å. At a charge of +2, it has 1 O at 1.38 Å.", "The following capture's numbers are only for information, and aren't settled, since one of its two states is never stable. At a charge of −1 the defect can capture an electron from the conduction-band bottom, which frees 2.73 eV. The atoms then move, by 4.1 amu^½ Å in mass-weighted distance, and give 1.16 eV to phonons, so the emission peaks at 1.56 eV. Of that relaxation, 0.33 eV is the correction for the cell's size, mostly for the ions' polarisation beyond it. The motion and its forces are only those within the cell. By the forces that set off that motion, the phonons' mean energy is 43 meV, and so the Huang–Rhys factor is 27. That makes the band 0.53 eV wide at half its height in the cold, and 0.64 eV at 300 K. The two states' parabolas cross 0.53 eV up, which is the classical barrier to capture without light. Any error in HSE06's gap passes into these energies. This capture is at the level (−1/−2), 2.19 eV above the valence-band top and 2.73 eV below the conduction-band bottom. That isn't among the levels above, since the state at a charge of −1 misses being stable by 0.29 eV where it comes nearest. In that state the hole traps itself. 69% of its orbital is on one O, with 14% on another O nearby. The first O's 2 bonds to Bi, of 2.06 Å, lengthen by between 0.15 and 0.19 Å. The angle between those two bonds closes from 139° to 131°.", "With the Fermi level at the valence-band top, the formation energy is 4.25 eV at a charge of −1. By these runs that charge is never stable.", "With the Fermi level less than 0.48 eV above the valence-band top, or less than 1.70 eV below the conduction-band bottom, its energy is below zero, so it would form until it had pushed the Fermi level back.", "By this method, the last hole at a charge of +2 is bound hardly more deeply, if at all, than one that traps itself in the perfect crystal, which gains 0.76 eV with its self-interaction avoided. So it may belong or pass to the host, and that charge may not be stable. Each charge's spin was chosen at a k-point that splits degenerate levels, and in PBEsol unless another came close there, so a higher one may be the true one. Only its likeliest places were calculated, so a lower one may have been missed. Only the nearest neighbours are listed, so longer bonds may be left out. In such a compound of Bi, HSE06's gap may be too wide as well as too narrow, and the levels' depths err with it. The edges' error also passes into the formation energies of charged states, and of those with a shallow or localised carrier.", "The remaining notes are on the crystal's structure and ground state.", "The crystal's relaxation moved far from the starting structure.", "The crystal lies 27 meV per atom above another structure of this formula, one from our own calculations in space group P2_1/c too but with its atoms arranged differently.", "Another structure of this formula, one from the Materials Project in space group Cmce, lies 19 meV per atom below the crystal.", "Without spin–orbit coupling, a wide gap in r²SCAN of an oxide of Bi is typically within about 10% of the measured edge of absorption."]}, "run_times": {"this_property": ["Our DFT code, r²SCAN single point (18 atoms, 36 k-points): 10 s on 4 vCPUs (AMD EPYC).", "Our DFT code, HSE06 single point with band energies (18 atoms, 24 k-points, bands at 3 k-points): 87 s on 16 vCPUs (AMD EPYC).", "Our DFT code, r²SCAN single point with band energies (18 atoms, 72 k-points, bands at 4 k-points): 21 s on 4 vCPUs (AMD EPYC).", "Our DFT code, r²SCAN DFPT Γ-point phonons, permittivity and Born charges with their ground state (18 atoms, 36 k-points, further k-points of its own for the field's response): 46 s on 16 vCPUs (AMD EPYC).", "pydefect, finite-size charge corrections, 25 runs: 2 to 4 s each on 4 vCPUs (AMD EPYC), summing to 69 s.", "Our DFT code, r²SCAN single point, 7 runs (1 k-point): from 53 s (73 atoms, charged cell) to 2.1 min (73 atoms, spin-polarised, charged cell) on 4 vCPUs (Intel Xeon), summing to 9.2 min.", "Our DFT code, r²SCAN single point with band energies (18 atoms, 72 k-points, bands at 14 k-points): 40 s on 4 vCPUs (Intel Xeon).", "Its runs, timed or not, include those on the perfect crystal, and any on an element, but not those behind its hull of competing phases."]}}